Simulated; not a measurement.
{"formula": "Ca2Ir3GaGe4", "space_group": "P-4m2", "property": "band gap", "method": {"name": "HSE06, without phonons or spin–orbit coupling", "program": "dft", "known_error": "In our tests HSE06 closed several narrow gaps, of up to 0.3 eV, and an optical one of 0.75 eV. A zero can also be false where the real crystal has a lower symmetry."}, "structure": {"cell": {"a": 4.168, "c": 10.54}, "sites": [["Ca", "2g", 0, 0.5, 0.2535], ["Ir", "1a", 0, 0, 0], ["Ir", "2g", 0, 0.5, 0.6256], ["Ga", "1b", 0.5, 0.5, 0], ["Ge", "1c", 0.5, 0.5, 0.5], ["Ge", "1d", 0, 0, 0.5], ["Ge", "2g", 0, 0.5, 0.8577]], "relaxed_in": "r²SCAN", "starting_structure": "a calculated one from the Alexandria database"}, "values": {"band_gap_eV": 0.0, "band_gap_with_spin_orbit_eV": null}, "ground_state": {"method": "r²SCAN", "program": "dft", "energy_above_hull_meV_per_atom": 110, "band_gap_eV": 0.0, "band_gap_with_spin_orbit_eV": 0.0, "magnetic_order": "none"}, "notes_on_the_results": {"notes": ["HSE06 with spin–orbit coupling wasn't run, since so plain a metal would have no gap with it either."]}, "run_times": {"this_property": ["HSE06 single point with band energies (10 atoms, 147 k-points, bands at 11 k-points): 80 s on 16 vCPUs (Intel Xeon)."]}}